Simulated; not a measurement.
{"formula": "Cs2SnBrCl3", "space_group": "I4mm", "property": "refractive index and optical absorption", "method": {"name": "r²SCAN+rVV10 by independent particles, moved to HSE06's gap, without excitons, local fields, phonons or spin–orbit coupling", "program": "dft", "known_error": "In our tests on 54 crystals with direct gaps over 1.2 eV, it missed the refractive index measured below the gap by 3% on average, while Abbe numbers were about a quarter too high, and absorption near the edge was often only half the measured."}, "notes": ["The onsets share the error of HSE06's gap. In our tests on 31 oxides and halides of Zn, Cd, Ga, In, Ge, Sn or Sb, HSE06's gap was nearly always narrower than the measured one, by 0.55 eV on average.", "If this is a halide perovskite, its gap with the coupling is far too narrow: in our tests by 0.5 eV with germanium, and in static cubic cells by 1.1 to 2.1 with tin and 1.5 with lead.", "Coordinates of k are in the reciprocal axes of the conventional cell.", "The remaining notes are on the crystal's structure and ground state.", "The gap of a halide in r²SCAN+rVV10 is typically 25 to 35% too narrow, by our tests.", "With spin–orbit coupling a gap in r²SCAN+rVV10 is usually too narrow, so it needn't be nearer the real one than the gap without."], "caution": "Some of these results are doubtful; see the notes after them.", "structure": {"cell": {"a": 5.498, "c": 17.568}, "sites": [["Cs", "2a", 0, 0, 0], ["Cs", "2a", 0, 0, 0.2764], ["Sn", "2a", 0, 0, 0.6309], ["Br", "2a", 0, 0, 0.8017], ["Cl", "2a", 0, 0, 0.4738], ["Cl", "4b", 0, 0.5, 0.1336]], "relaxed_in": "r²SCAN+rVV10", "starting_structure": "a calculated one from the Open Quantum Materials Database"}, "values": {"refractive_index_at_long_wavelengths": 1.96, "electronic_permittivity": 3.85, "refractive_index_at_589_nm": 2.36, "refractive_index_at_589_nm_by_polarisation": {"across c": 2.57, "along c": 1.93}, "birefringence_at_long_wavelengths": 0.156, "birefringence_at_589_nm": 0.638, "abbe_number": null, "onset_of_direct_absorption_at_1_per_μm_eV": 1.98, "onset_above_band_gap_eV": 0.0, "onset_of_direct_absorption_at_10_per_μm_eV": 2.62, "direct_absorption_at_589_nm_per_μm": 9.2, "efficiency_of_an_ideal_solar_cell_0.5_μm_thick_by_direct_absorption_percent": 23.1}, "ground_state": {"method": "r²SCAN+rVV10", "program": "dft", "energy_above_hull_meV_per_atom": 24, "magnetic_order": "none"}, "notes_on_the_results": {"notes": ["Every transition is moved up by 0.39 eV, which makes the least direct gap 1.98 eV, as in HSE06. That is also its band gap.", "The transition across r²SCAN+rVV10's least direct gap, at the zone-boundary point k = (0.5, 0.5, 0), is allowed: its Kane energy 2|p|²/m is 3.55 eV, as a mean over polarisations (5.3 across c and 0.00 along c). Another strong transition lies only 0.11 eV higher, and isn't counted.", "Some polarisation reaches 1 per μm at 1.98 eV, and at 3.07 eV all of them do, a spread of 1.09 eV. By axis, it is first reached at 1.98 eV across c and 3.07 eV along c.", "Up to 9 eV, the mean ε₂, smoothed by 0.1 eV, has peaks of 1.8 at 2.2 eV, 2.5 at 3.8 eV, 2.4 at 5.5 eV and 3.4 at 6.3 eV.", "Light of 589 nm lies above the direct gap, so the index there is the real part of a complex one, which we haven't tested and which can change fast with the wavelength. The mean index doesn't rise from 656 nm to 486, where it is 2.25 and 2.02, so it has no Abbe number.", "Sunlight (AM1.5G) offers 15.0 mA/cm² above the band gap of 1.98 eV, of which a film 500 nm thick on a mirror, with no reflection at its front, absorbs 14.9. With only the radiative loss of a perfect absorber with that gap, a film's efficiency would be 23.1%.", "Spin–orbit coupling, which is left out, narrows the least direct gap by 0.18 eV, and may move the onsets by as much. The absorption at 589 nm could then be much stronger."]}, "run_times": {"this_property": ["HSE06 single point with band energies (7 atoms, 75 k-points, bands at 2 k-points): 19 s on 16 vCPUs (Intel Xeon).", "r²SCAN+rVV10 single point with independent-particle optics (7 atoms, 75 k-points, 76 bands, k·p interpolation between the k-points): 36 s on 4 vCPUs (Intel Xeon).", "r²SCAN+rVV10 single point with independent-particle optics (7 atoms, 75 k-points, 1 k-point for the optics, 16 empty bands): 30 s on 4 vCPUs (Intel Xeon).", "Together these used 9.5 vCPU-minutes."]}}